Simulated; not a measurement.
{"formula": "Ag3NbO4", "space_group": "C2/c", "property": "relaxed structure and formation energy", "method": {"name": "r²SCAN", "program": "dft", "known_error": "On oxides and halides in our tests, it missed measured formation enthalpies by 0.07 eV per atom and volumes by 1% on average. Its competing phases and elements may have used any of our builds. Put on one zero, their energies agreed within 0.13 meV per atom in nine of ten, but about one magnetic run in fifty ended in another state."}, "notes": ["The hull is built from a list of measured and predicted phases of these elements, in the same method. Most of those were relaxed by a learned potential and then loosely by DFT, which in a few left the potential's cell as it was.", "In our tests the cohesive energies of 22 transition metals missed by 0.4 eV per atom on average, and a compound carries its elements' errors in proportion.", "A label such as Ag1 counts that element's sites, in the structure's order.", "The formation energy is relative to fcc Ag, bcc Nb and O₂ molecules.", "Our list of phases has no other structure of this formula, so none was compared.", "r²SCAN puts Cu's and Ag's filled d levels too high, so such a compound's gap is typically 0.8 to 1.5 eV too narrow, and can close."], "structure": {"cell": {"a": 10.09, "b": 5.09, "c": 10.668, "beta": 115.73}, "sites": [["Ag", "4a", 0, 0, 0], ["Ag", "8f", 0.2307, 0.4532, 0.0878], ["Nb", "4e", 0, 0.5197, 0.25], ["O", "8f", 0.0869, 0.309, 0.4088], ["O", "8f", 0.1386, 0.2702, 0.7286]], "relaxed_in": "r²SCAN", "before_relaxation": {"source": "a calculated one from the Open Quantum Materials Database", "space_group": "C2/c", "cell": {"a": 10.015, "b": 5.086, "c": 10.489, "beta": 114.85}, "sites": [["Ag", "4a", 0, 0, 0], ["Ag", "8f", 0.2334, 0.4503, 0.0896], ["Nb", "4e", 0, 0.5423, 0.25], ["O", "8f", 0.0934, 0.3215, 0.4066], ["O", "8f", 0.1362, 0.2452, 0.7158]]}}, "values": {"formation_energy_eV_per_atom": -1.311, "energy_above_hull_meV_per_atom": 54, "cohesive_energy_eV_per_atom": 4.61, "band_gap_eV": 1.25, "gap_is_direct": false, "least_direct_gap_eV": 1.62, "density_g_per_cm3": 6.47, "volume_Å3_per_atom": 15.42, "magnetic_order": "none", "dimensions_of_bonding": 3, "is_polar": false, "nearest_neighbours_Å": {"Nb–O": 1.85, "Ag–O": 2.15}, "neighbours": {"Ag1": "4 O (2 at 2.22 and 2 at 2.61 Å, the nearest two 180° apart) and 2 Ag at 3.12 Å [AgO₄ square, uneven bonds, angles 83 to 97°]", "Ag2": "4 O (2 at 2.15 to 2.19 and 2 at 2.51 to 2.57 Å, the nearest two 176° apart) and 2 Ag at 2.93 and 3.12 Å [AgO₄, with angles of 80 to 176°]", "Nb": "4 O (2 at 1.85 and 2 at 1.87 Å) [NbO₄ tetrahedron]", "O1": "1 Nb at 1.87 Å and 3 Ag (1 at 2.19, 1 at 2.22 and 1 at 2.57 Å)", "O2": "1 Nb at 1.85 Å and 3 Ag (1 at 2.15, 1 at 2.51 and 1 at 2.61 Å)"}, "shortest_distances_of_other_pairs_Å": {"Ag–Nb": 3.34}, "lowest_mixture_of_other_formulas": [{"formula": "AgNbO3", "space_group": "C2/m", "share_of_atoms": 0.625, "formation_energy_eV_per_atom": -2.095, "structure_is_by_analogy": true}, {"formula": "Ag2O", "space_group": "Pn-3m", "share_of_atoms": 0.375, "formation_energy_eV_per_atom": -0.148, "structure_is_from": "the Materials Project"}], "energy_above_that_mixture_meV_per_atom": 54}, "notes_on_the_results": {"notes": ["DFT reaches this structure both by itself and after a learned potential has taken the relaxation's first steps. No distortion of lower symmetry was looked for, except any that an order of spins or orbitals brings, so the crystal may be unstable against one.", "Through its 4 O, each Ag shares edges with 2 Ag, and corners with 4 Ag (Ag–O–Ag 85 to 127°) and 4 Nb. Through its 4 O, Nb shares corners with 12 Ag.", "The AgNbO₃ in the mixture lies 15 meV per atom below a measured form, which is in space group Pbcm (COD 1100916).", "The relaxed crystal is itself among the listed phases, one built by analogy with a form of Ag₃VO₄.", "No lower state came from starting with parallel or opposed spins.", "The band gap is indirect, from the zone-boundary point k = (1, 0, 0) to Γ. The least direct gap lies at Γ. Here k is in the reciprocal axes of the conventional cell."]}, "run_times": {"relaxation_and_ground_state": ["The learned potential PET-MAD, first guess at the structure, which DFT may not use (16 atoms): 17 s on 4 vCPUs (AMD EPYC).", "r²SCAN single point, 4 runs (16 atoms): from 7 s (30 k-points, light settings) to 16 s (50 k-points, spin-polarised) on 4 vCPUs (AMD EPYC), summing to 51 s.", "r²SCAN single point (16 atoms, 192 k-points): 8 s on 16 vCPUs (AMD EPYC).", "r²SCAN relaxation (16 atoms, 50 k-points, 6 steps): 8 s on 16 vCPUs (AMD EPYC).", "r²SCAN relaxation (16 atoms, 30 k-points, 6 steps): 27 s on 4 vCPUs (AMD EPYC).", "r²SCAN single point with band energies (16 atoms, 50 k-points, bands at 97 k-points): 11 s on 16 vCPUs (AMD EPYC).", "r²SCAN single point with band energies (16 atoms, 50 k-points, bands at 10 k-points): 8 s on 4 vCPUs (AMD EPYC).", "Together these used 14 vCPU-minutes."]}}